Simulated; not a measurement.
{"formula": "La4O4Se3", "space_group": "Amm2", "property": "a calculation that gave no result", "of": {"calculation": "band gap's change with temperature"}, "method": {"name": "the non-adiabatic theory of Allen, Heine and Cardona, with r²SCAN's electrons and harmonic phonons from displaced atoms in a supercell", "program": "VASP 6.6.1, and our DFT code for the ground state and the response to a field"}, "notes": ["The remaining notes are on the crystal's structure and ground state.", "The gap in r²SCAN is typically 20 to 30% too narrow, by our tests."], "structure": {"cell": {"a": 8.57, "b": 4.107, "c": 13.242}, "sites": [["La", "2a", 0, 0, 0], ["La", "2b", 0.5, 0, 0.0174], ["La", "4c", 0.2368, 0, 0.6844], ["O", "2a", 0, 0, 0.5864], ["O", "2b", 0.5, 0, 0.6148], ["O", "4c", 0.2439, 0, 0.0892], ["Se", "2a", 0, 0, 0.3105], ["Se", "4c", 0.3549, 0, 0.3568]], "relaxed_in": "r²SCAN", "starting_structure": "a measured one from the Crystallography Open Database"}, "ground_state": {"method": "r²SCAN", "program": "our DFT code", "energy_above_hull_meV_per_atom": 0, "magnetic_order": "none"}, "notes_on_the_results": {"notes": ["In VASP's runs for the vibrations, its electrons didn't reach self-consistency within our tolerance and number of steps."]}, "run_times": {"this_calculation": ["Our DFT code, r²SCAN single point, 5 runs (11 atoms): from 14 s (80 k-points) to 24 s (162 k-points) on 4 vCPUs (AMD EPYC), summing to 1.8 min.", "Our DFT code, r²SCAN DFPT permittivity and Born charges with their ground state (11 atoms, 80 k-points, 605-point k-mesh for the density and further k-points of its own for the field's response): 2.2 min on 16 vCPUs (AMD EPYC).", "The learned potential PET-MAD, relaxation, and quasi-harmonic phonons in supercells (11-atom unit cell): 2.4 min on 4 vCPUs (AMD EPYC).", "Our DFT code, r²SCAN single point with band energies, 4 runs (11 atoms, 48 k-points): from 19 s to 20 s (both of those: bands at 31 k-points) on 4 vCPUs (AMD EPYC), summing to 77 s.", "The learned potential PET-OMat, relaxation, and quasi-harmonic phonons in supercells (11-atom unit cell): 1.7 min on 4 vCPUs (AMD EPYC)."]}}